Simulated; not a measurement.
{"material": "amorphous Al₇₂Si₂₈ oxide", "family": "silicate glasses and oxynitrides", "design": {"base": "Al", "second": "Si", "second_percent": 28, "third": null, "third_percent": 0, "fourth": null, "fourth_percent": 0, "nitrogen": 0}, "nominal_atomic_percent": {"Al": 27.27, "O": 62.12, "Si": 10.61}, "method": "One cell of this glass, which learned potentials quenched from the melt and DFT then relaxed. One cell's values scatter about the glass's. Springs kept the hot anions from pairing. So fast a quench leaves more disorder than a real glass has, and the composition may really crystallise or unmix. VASP then calculated the cells in r²SCAN+rVV10 at one k-point, without spin. A cell counts as relaxed if no force is over 0.15 eV/Å. A learned potential proposes how the ions follow a strain or a field, and directions in which it slides are pinned. That can leave one cell's modulus a fifth too high. The moduli are Voigt's averages, an upper bound. Neighbours are counted within 1.32 times the cation's usual distance to its three nearest anions, and their means are over the cations. The mean bond length averages each kind of bond's median. The formation energy is from the elements' crystals and molecules, whose runs had their own cutoff and k-meshes, with no correction. The electrons' responses are plain r²SCAN's. The spectrum is of independent electrons on a finer mesh, with the empty bands raised by HSE06's shift. Tauc's line is fitted where α is 30,000 to 200,000 per cm, and no gap is given where it ends well below the cells' lowest transitions. The index is at 633 nm, from ε∞ in a finite field, with that spectrum's dispersion.", "check_against_measurements": {"summary": "Against measurements on dense films and bulk glasses of oxides and oxynitrides, this method's mean error, and its root-mean-square error in a change, were: density 1% low and 5% (45 cases); Young's modulus 18% low and 21% (29 cases); index 1% high and 3% (34 cases); dielectric constant κ 3% low and 37% (76 cases); Tauc gap 13% low and 23% (31 cases, and 1 with no value). Over amorphous materials of all sorts, they were 1% high and 2% for 50 bond lengths, and 1% high and 13% for 53 coordination numbers. No formation energy or thermal conductivity was compared.", "properties": {"density": {"bar": "met", "least_change_taken_as_resolved": "12%"}, "Young's modulus": {"bar": "missed, with an error in a change of 21% (23% among films), against a bar of 11% and 64% for predicting no change", "least_change_taken_as_resolved": "26%"}, "refractive index": {"bar": "missed, with an error in a change of 4.1% among films, against a bar of 3.5% and 19% for predicting no change", "least_change_taken_as_resolved": "7%"}, "dielectric constant κ": {"bar": "missed, with an error in a change of 37% (45% among films), against a bar of 15% and 90% for predicting no change", "least_change_taken_as_resolved": "57%"}, "Tauc gap": {"bar": "missed, with an error in a change of 23%, against a bar of 9% and 39% for predicting no change", "least_change_taken_as_resolved": "26%"}, "mean bond length": {"bar": "missed, with an error in a change of 2.7% among films, against a bar of 2% and 22% for predicting no change", "least_change_taken_as_resolved": "4%"}, "mean coordination number": {"bar": "missed, with an error in a change of 13% (15% among films), against a bar of 10% and 69% for predicting no change", "least_change_taken_as_resolved": "17%"}}}, "atoms_in_the_cell": {"Al": 28, "O": 64, "Si": 11}, "density_g_per_cm3": 3.051, "youngs_modulus_gpa": 127.714, "mean_coordination": 4.564, "mean_bond_length_angstrom": 1.784, "formation_energy_ev_per_atom": -3.121, "bulk_modulus_gpa": 93.313, "shear_modulus_gpa": 50.207, "failures": [], "structure_from_the_learned_potential": {"cubic_cell_side_angstrom": 10.453, "positions_angstrom": {"Al": [[4.761, 3.975, 2.266], [8.587, 5.275, 6.898], [8.469, 2.741, 9.029], [5.913, 9.05, 7.789], [0.463, 2.684, 3.266], [10.104, 1.271, 0.447], [9.783, 0.293, 3.957], [3.443, 3.244, 4.879], [1.067, 6.528, 5.948], [5.71, 8.905, 0.519], [9.175, 7.725, 4.075], [4.976, 6.792, 2.849], [10.028, 8.469, 1.566], [1.392, 8.761, 7.356], [8.82, 8.305, 6.712], [7.466, 6.316, 1.852], [4.088, 2.103, 9.543], [2.717, 9.093, 1.948], [8.888, 6.506, 9.549], [6.265, 3.482, 5.29], [8.199, 9.655, 10.385], [4.609, 1.38, 6.642], [10.4, 0.664, 7.548], [3.169, 7.821, 4.567], [1.08, 2.681, 9.102], [9.955, 4.681, 0.904], [3.529, 3.937, 7.635], [6.417, 6.619, 5.202]], "O": [[6.829, 10.174, 1.197], [4.509, 3.818, 9.355], [9.763, 9.175, 3.319], [9.239, 1.508, 2.842], [0.519, 2.516, 7.359], [6.554, 5.974, 3.367], [9.674, 10.105, 0.894], [6.679, 9.094, 9.449], [3.744, 2.781, 1.596], [6.93, 2.32, 1.853], [0.954, 2.044, 1.643], [8.691, 4.211, 8.187], [6.091, 7.463, 1.457], [7.795, 7.75, 5.15], [1.894, 4.315, 8.755], [1.057, 6.788, 7.806], [4.753, 6.972, 4.702], [0.058, 5.769, 9.925], [10.356, 3.085, 4.859], [5.8, 4.738, 1.078], [5.311, 1.165, 10.292], [3.354, 1.443, 5.213], [10.068, 9.302, 7.585], [6.173, 5.742, 9.059], [4.571, 7.851, 8.744], [2.214, 9.098, 8.843], [4.726, 3.339, 6.291], [2.911, 0.348, 1.864], [9.019, 7.021, 2.479], [2.328, 7.824, 6.13], [9.996, 3.094, 10.222], [8.172, 1.147, 10.176], [8.642, 1.441, 7.69], [3.702, 5.428, 2.506], [7.596, 3.087, 4.26], [7.059, 5.058, 5.947], [8.938, 0.435, 5.439], [1.876, 6.251, 4.232], [1.017, 5.085, 1.822], [3.507, 2.073, 7.901], [0.975, 0.991, 4.076], [6.922, 3.146, 9.785], [3.984, 5.621, 7.445], [6.459, 1.634, 6.148], [8.616, 6.853, 7.792], [1.434, 0.036, 6.497], [2.445, 1.993, 10.147], [2.622, 6.642, 9.91], [2.265, 3.944, 6.13], [2.14, 3.634, 3.582], [8.923, 8.022, 0.014], [10.152, 7.589, 5.542], [10.361, 5.093, 6.286], [7.459, 9.627, 6.996], [3.91, 8.871, 0.435], [2.614, 9.499, 4.26], [6.03, 7.368, 6.957], [3.712, 7.983, 2.816], [4.966, 3.549, 3.951], [4.81, 10.227, 7.224], [8.309, 5.483, 0.482], [1.274, 8.308, 1.489], [9.296, 3.821, 2.352], [0.338, 1.005, 9.258]], "Si": [[2.552, 1.765, 1.321], [8.165, 2.748, 2.854], [0.629, 3.612, 6.15], [5.921, 4.397, 9.956], [1.449, 5.881, 9.085], [3.19, 8.141, 9.612], [5.159, 6.493, 8.008], [7.764, 0.719, 6.506], [6.723, 1.313, 0.587], [2.131, 0.336, 5.032], [2.117, 5.207, 2.964]]}}, "structure_relaxed_by_dft": {"cubic_cell_side_angstrom": 10.436, "positions_angstrom": {"Al": [[4.767, 3.967, 2.266], [8.566, 5.264, 6.888], [8.466, 2.716, 9.014], [5.902, 9.037, 7.781], [0.457, 2.702, 3.256], [10.086, 1.271, 0.465], [9.762, 0.295, 3.932], [3.432, 3.245, 4.873], [1.079, 6.516, 5.934], [5.708, 8.902, 0.52], [9.177, 7.709, 4.073], [4.98, 6.785, 2.842], [10.019, 8.448, 1.564], [1.383, 8.736, 7.345], [8.801, 8.287, 6.705], [7.46, 6.308, 1.846], [4.073, 2.079, 9.515], [2.714, 9.083, 1.961], [8.876, 6.504, 9.54], [6.249, 3.479, 5.29], [8.198, 9.647, 10.37], [4.587, 1.379, 6.63], [10.389, 0.656, 7.547], [3.169, 7.812, 4.558], [1.08, 2.671, 9.089], [9.936, 4.673, 0.896], [3.515, 3.931, 7.624], [6.409, 6.615, 5.193]], "O": [[6.825, 10.168, 1.201], [4.507, 3.791, 9.326], [9.766, 9.153, 3.31], [9.21, 1.5, 2.811], [0.52, 2.506, 7.346], [6.55, 5.96, 3.361], [9.67, 10.084, 0.903], [6.68, 9.09, 9.434], [3.756, 2.775, 1.588], [6.897, 2.331, 1.855], [0.95, 2.055, 1.643], [8.668, 4.17, 8.148], [6.09, 7.454, 1.449], [7.794, 7.731, 5.145], [1.894, 4.304, 8.744], [1.067, 6.777, 7.792], [4.75, 6.964, 4.698], [0.056, 5.76, 9.906], [10.329, 3.087, 4.848], [5.793, 4.729, 1.071], [5.302, 1.145, 10.254], [3.342, 1.442, 5.198], [10.048, 9.284, 7.578], [6.167, 5.724, 9.035], [4.567, 7.845, 8.738], [2.202, 9.086, 8.834], [4.706, 3.329, 6.289], [2.899, 0.353, 1.881], [9.014, 7.002, 2.477], [2.336, 7.818, 6.122], [9.981, 3.097, 10.207], [8.175, 1.152, 10.173], [8.629, 1.42, 7.677], [3.703, 5.42, 2.495], [7.578, 3.067, 4.265], [7.036, 5.051, 5.944], [8.906, 0.432, 5.405], [1.88, 6.246, 4.222], [1.012, 5.076, 1.813], [3.471, 2.064, 7.882], [0.963, 1.001, 4.06], [6.917, 3.122, 9.776], [3.966, 5.613, 7.436], [6.437, 1.635, 6.147], [8.602, 6.835, 7.789], [1.422, 0.034, 6.481], [2.438, 1.99, 10.137], [2.63, 6.628, 9.905], [2.252, 3.949, 6.116], [2.138, 3.628, 3.574], [8.913, 8.011, 0.023], [10.151, 7.588, 5.543], [10.336, 5.095, 6.28], [7.443, 9.602, 6.977], [3.91, 8.875, 0.441], [2.593, 9.481, 4.237], [6.022, 7.362, 6.944], [3.719, 7.975, 2.812], [4.955, 3.556, 3.953], [4.798, 10.212, 7.211], [8.293, 5.471, 0.476], [1.285, 8.283, 1.477], [9.285, 3.816, 2.352], [0.33, 1.006, 9.253]], "Si": [[2.549, 1.771, 1.328], [8.142, 2.745, 2.851], [0.616, 3.611, 6.143], [5.915, 4.381, 9.934], [1.454, 5.872, 9.074], [3.185, 8.137, 9.61], [5.146, 6.484, 7.992], [7.746, 0.711, 6.487], [6.711, 1.325, 0.578], [2.115, 0.339, 5.015], [2.119, 5.203, 2.95]]}}, "run_times": ["melt and quench on the learned potential PET-MAD-S 1.6 (with VASP's single points, to correct its pressure), 6 runs (100 to 103 atoms): 3,840 to 7,487 s each on 4 vCPUs (AMD EPYC, Intel Xeon).", "r²SCAN+rVV10 relaxation in VASP, 6 runs (100 to 103 atoms): 151 to 391 s each on 16 vCPUs (AMD EPYC, Intel Xeon).", "r²SCAN response to a field in VASP, 4 runs (103 atoms): 762 to 885 s each on 16 vCPUs (AMD EPYC).", "r²SCAN+rVV10 force constants in VASP, 4 runs (103 atoms): 312 to 561 s each on 16 vCPUs (AMD EPYC, Intel Xeon).", "r²SCAN+rVV10 elastic constants in VASP, with no result: 864 s on 16 vCPUs (AMD EPYC).", "HSE06 levels in VASP, 4 runs (103 atoms): 114 to 508 s each on 16 vCPUs (AMD EPYC).", "r²SCAN optical spectrum in VASP, 4 runs (103 atoms): 304 to 614 s each on 16 vCPUs (AMD EPYC, Intel Xeon).", "r²SCAN+rVV10 elastic constants in VASP, 5 runs (100 to 103 atoms): 662 to 899 s each on 16 vCPUs (AMD EPYC, Intel Xeon)."]}